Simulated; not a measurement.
{"material": "amorphous SiO₂/largely crystalline HfO₂ with an oxide layer of 75% Mo and 25% Ta", "family": "dipole layers between amorphous silica and largely crystalline hafnia", "design": {"dopant": "Ta", "codopant": "Mo", "share": 75}, "added_cations_1e14_per_cm2": {"Mo": 5.44, "Ta": 1.81}, "method": "Learned potentials made this structure. NEP89 quenched the two films, and PET-MAD relaxed them, and then, with every mass set to 25 u, melted the middle of the stack at 5000 K, held it at 3200 K for 4.5 ps, cooled it to 1400 K in 9 ps and then to 100 K, and relaxed it. r²SCAN at 500 eV (PAW, Γ point, dipole correction) then relaxed it for up to 12 steps, towards 0.12 eV/Å. Atoms tagged 0 stayed where the potentials put them, and those tagged 2 moved as one body. The undoped stacks' and crystalline oxides' values were calculated beforehand in the DFT code, with the same PAW files. A threshold shift is the vacuum step of a blank, which is the same stack with a layer of HfO₂, less this stack's.", "check_against_measurements": "This method missed its check: for six elements, differences between mean shifts were 0.32 V off, where 0.25 was allowed and predicting no change gives 0.44. That supports a large change's direction, and not its size. The other quantities are unchecked. No measured shift was compared for Mo.", "limits": "There is no silicon channel, gate metal or fixed charge, and the layer was put at the interface by hand. The potentials have no explicit long-range electrostatics. PET-MAD's energies favour large dipoles more than r²SCAN's do, so it probably exaggerates differences between layers. The slab's free faces can set its gap. The melt's height is fixed by an assumed volume for each oxide, which the added thickness mostly repeats.", "note": "This is one small glass. Its step scatters from glass to glass by 0.6 to 1.2 V, depending on the layer, so only the mean of many is a prediction. A state's shares are as the DFT code divides it among the atoms, and another division would give other shares.", "zero_of_the_shifts": "The blank only adds HfO₂ to HfO₂, which should shift nothing, yet its vacuum step lies 0.26 ± 0.05 V from that of the stack with no layer, for an unknown cause. So the zero of these shifts is unsure by about that much, and those from the blank were mostly more negative than the measured ones.", "threshold_shift_of_all_cells_V": {"mean": -0.42, "standard_error": 0.08, "cells": 127, "mean_from_the_stack_with_no_layer": -0.156}, "r2SCAN": {"vacuum_step_hafnia_less_silica_eV": -1.9, "slab_gap_eV": 2.48, "highest_filled_state_shares": {"O": 0.96, "Si": 0.02, "Hf": 0.0, "Mo": 0.01, "Ta": 0.0}, "lowest_empty_state_shares": {"O": 0.35, "Si": 0.0, "Hf": 0.03, "Mo": 0.59, "Ta": 0.02}, "threshold_shift_V": 0.893, "largest_force_left_eV_per_angstrom": 0.075, "dopants": {"Mo": {"effective_coordination_number": 4.17, "oxygen_bond_angstrom": 1.806, "share_of_its_oxygens_on_Si": 0.12, "share_of_its_oxygens_on_Hf": 0.29}, "Ta": {"effective_coordination_number": 5.22, "oxygen_bond_angstrom": 1.953, "share_of_its_oxygens_on_Si": 0.09, "share_of_its_oxygens_on_Hf": 0.36}}, "Si_O_Si_bridges": 46, "oxygens_on_one_Si": 4, "O_O_bonds": 0}, "structure_from_the_learned_potentials": {"cell_angstrom": [10.5, 10.5, 31.0], "elements": "O Si O Si O O O O O O Si O Si O O O O Si O Si O O O Si O O Si O O O O Si Si Si O O Si O Si O O O O O O O Si Si Si O Si O Si Si O Si O O O O Si O Si Si O O O O O O Si O O Hf O O Hf Hf Hf Hf O Hf O O Hf O Hf Hf Hf Hf O Hf O O O Hf O O Hf Hf O O O O O O O O O O O Hf Hf O O O O O Hf O Hf Hf O Hf Hf O O O Hf O O O O O O O Hf O O O O O O O O O O O O Mo O Ta O O Mo O O Mo O O Mo O O O O Ta Mo O O O O O Mo O O", "tags": "0111001110100100101001000110011000001110001100011101000001111011111110112112122221121222211112211221122221221212112122212112111222211211111212111111111111111111111111111111111", "positions_angstrom": [[3.092, 1.121, 7.826], [0.244, 8.586, 11.836], [5.429, 5.899, 9.898], [5.761, 9.154, 11.047], [2.183, 6.984, 6.034], [3.866, 6.94, 8.075], [1.631, 2.217, 9.798], [10.306, 7.732, 10.526], [6.8, 2.137, 10.496], [9.058, 6.115, 8.744], [2.753, 9.943, 11.027], [5.565, 9.463, 7.667], [1.804, 0.98, 8.791], [0.544, 5.229, 10.362], [3.583, 2.873, 6.011], [0.832, 9.074, 6.673], [9.248, 1.33, 10.15], [8.568, 6.41, 7.233], [1.939, 10.117, 9.634], [7.041, 9.083, 8.229], [3.903, 4.361, 8.308], [10.378, 7.78, 13.185], [1.005, 6.893, 8.346], [4.42, 4.039, 6.794], [9.868, 6.897, 6.344], [5.768, 7.751, 11.836], [6.722, 1.436, 11.983], [9.535, 0.22, 5.665], [8.294, 2.97, 8.294], [6.67, 4.92, 17.918], [4.217, 9.411, 10.643], [8.001, 0.454, 6.197], [0.483, 0.132, 6.399], [3.167, 1.306, 6.22], [6.786, 10.088, 5.46], [8.024, 4.979, 6.61], [1.848, 5.131, 11.344], [7.633, 6.011, 11.423], [8.461, 4.754, 12.038], [7.524, 7.674, 7.475], [7.779, 2.079, 6.019], [0.487, 0.898, 7.846], [6.841, 9.004, 9.822], [9.766, 5.228, 12.828], [7.997, 10.326, 7.727], [5.934, 3.531, 7.001], [3.774, 6.914, 6.43], [8.261, 2.59, 9.864], [1.781, 2.151, 11.417], [1.844, 8.91, 11.87], [7.532, 3.424, 6.943], [5.325, 5.208, 12.453], [3.947, 5.738, 9.182], [5.308, 9.598, 6.07], [4.627, 8.132, 5.719], [0.841, 7.464, 6.822], [4.285, 0.281, 5.653], [9.149, 4.578, 16.318], [8.245, 1.376, 12.563], [9.873, 9.927, 11.853], [9.572, 0.988, 11.71], [4.343, 5.45, 5.966], [10.452, 6.48, 9.513], [6.034, 6.223, 11.373], [8.801, 3.808, 10.771], [1.698, 5.972, 12.711], [2.27, 3.633, 11.8], [2.971, 5.828, 10.428], [0.374, 1.841, 12.167], [1.712, 0.873, 5.588], [0.304, 6.252, 13.501], [7.558, 3.992, 13.104], [3.622, 3.041, 23.534], [6.456, 8.189, 20.19], [10.347, 7.896, 18.124], [8.822, 8.287, 25.488], [1.206, 8.361, 20.256], [10.119, 3.036, 25.116], [2.208, 8.289, 24.016], [4.871, 3.037, 25.118], [6.343, 10.037, 23.726], [6.44, 1.363, 19.993], [5.032, 1.39, 21.561], [8.872, 6.536, 23.531], [9.206, 10.021, 21.41], [8.822, 1.289, 25.488], [10.119, 6.536, 25.116], [10.12, 10.036, 25.117], [7.456, 1.286, 24.013], [1.044, 4.667, 20.163], [4.746, 6.581, 16.427], [3.865, 3.054, 21.475], [7.588, 3.109, 19.972], [8.871, 10.035, 23.531], [3.573, 8.289, 25.492], [6.624, 4.934, 19.997], [7.73, 1.112, 21.625], [3.573, 4.793, 25.492], [2.207, 4.79, 24.017], [3.854, 6.503, 21.392], [5.198, 6.554, 19.671], [0.763, 4.787, 25.539], [3.573, 1.29, 25.491], [8.823, 4.788, 25.489], [1.094, 6.538, 23.728], [4.987, 8.206, 21.647], [8.873, 3.037, 23.53], [6.016, 8.286, 25.536], [2.502, 1.304, 21.882], [6.344, 3.036, 23.728], [3.836, 8.442, 17.766], [4.87, 10.036, 25.118], [1.294, 1.262, 20.208], [8.293, 9.294, 19.622], [6.015, 1.286, 25.539], [2.632, 6.68, 19.724], [1.094, 3.037, 23.729], [1.094, 10.039, 23.728], [7.457, 4.786, 24.013], [4.939, 2.684, 19.38], [2.206, 1.288, 24.017], [9.166, 6.53, 21.493], [0.153, 10.098, 19.878], [7.456, 8.287, 24.013], [3.997, 10.041, 21.427], [3.321, 4.571, 17.921], [5.04, 4.698, 21.34], [3.622, 10.038, 23.533], [4.87, 6.536, 25.117], [6.343, 6.536, 23.726], [3.622, 6.54, 23.532], [7.87, 6.55, 19.903], [10.278, 1.251, 21.729], [0.765, 8.287, 25.54], [7.703, 4.866, 21.85], [4.951, 10.37, 16.654], [9.091, 2.95, 21.388], [2.479, 4.89, 21.855], [10.186, 4.662, 21.67], [0.765, 1.286, 25.54], [0.393, 6.066, 15.086], [6.015, 4.786, 25.538], [10.295, 8.365, 21.757], [2.629, 10.011, 20.017], [3.736, 8.636, 14.797], [2.815, 0.926, 11.74], [2.474, 8.199, 21.868], [5.588, 10.011, 19.992], [4.367, 2.384, 16.628], [8.544, 8.469, 17.911], [6.197, 10.415, 11.943], [3.464, 6.573, 17.904], [8.613, 9.772, 16.742], [2.212, 1.622, 18.137], [7.396, 4.921, 16.245], [7.011, 1.022, 18.03], [6.74, 8.226, 18.046], [6.72, 0.128, 16.458], [0.466, 4.907, 18.194], [2.498, 3.143, 20.045], [3.574, 2.762, 18.05], [6.483, 8.861, 15.497], [8.582, 6.834, 16.938], [6.901, 5.998, 14.998], [7.709, 8.295, 21.876], [10.481, 6.14, 16.944], [4.8, 8.421, 16.073], [0.232, 6.55, 20.235], [1.884, 6.763, 17.022], [10.493, 2.892, 19.89], [7.023, 1.1, 15.14], [6.575, 3.498, 15.47], [5.709, 3.892, 13.747], [4.223, 4.122, 14.514], [5.594, 2.258, 12.889]]}, "structure_after_r2SCAN": {"cell_angstrom": [10.5, 10.5, 31.0], "elements": "O Si O Si O O O O O O Si O Si O O O O Si O Si O O O Si O O Si O O O O Si Si Si O O Si O Si O O O O O O O Si Si Si O Si O Si Si O Si O O O O Si O Si Si O O O O O O Si O O Hf O O Hf Hf Hf Hf O Hf O O Hf O Hf Hf Hf Hf O Hf O O O Hf O O Hf Hf O O O O O O O O O O O Hf Hf O O O O O Hf O Hf Hf O Hf Hf O O O Hf O O O O O O O Hf O O O O O O O O O O O O Mo O Ta O O Mo O O Mo O O Mo O O O O Ta Mo O O O O O Mo O O", "tags": "0111001110100100101001000110011000001110001100011101000001111011111110112112122221121222211112211221122221221212112122212112111222211211111212111111111111111111111111111111111", "positions_angstrom": [[3.092, 1.121, 7.826], [0.249, 8.555, 11.844], [5.429, 5.87, 9.884], [5.746, 9.082, 11.037], [2.183, 6.984, 6.034], [3.866, 6.94, 8.075], [1.63, 2.21, 9.804], [10.305, 7.702, 10.54], [6.813, 2.008, 10.432], [9.058, 6.115, 8.744], [2.746, 9.922, 11.02], [5.565, 9.463, 7.667], [1.804, 0.98, 8.791], [0.533, 5.198, 10.352], [3.583, 2.873, 6.011], [0.832, 9.074, 6.673], [9.287, 1.311, 10.14], [8.568, 6.41, 7.233], [1.933, 10.113, 9.631], [7.041, 9.083, 8.229], [3.903, 4.361, 8.308], [10.362, 7.746, 13.189], [1.005, 6.893, 8.346], [4.42, 4.039, 6.794], [9.868, 6.897, 6.344], [5.7, 7.686, 11.836], [6.737, 1.324, 11.922], [9.535, 0.22, 5.665], [8.294, 2.97, 8.294], [6.604, 4.661, 17.887], [4.216, 9.406, 10.637], [8.001, 0.454, 6.197], [0.483, 0.132, 6.399], [3.167, 1.306, 6.22], [6.786, 10.088, 5.46], [8.024, 4.979, 6.61], [1.839, 5.109, 11.333], [7.582, 5.968, 11.451], [8.392, 4.704, 12.064], [7.524, 7.674, 7.475], [7.779, 2.079, 6.019], [0.487, 0.898, 7.846], [6.826, 8.947, 9.816], [9.702, 5.184, 12.845], [7.997, 10.326, 7.727], [5.934, 3.531, 7.001], [3.774, 6.914, 6.43], [8.267, 2.543, 9.848], [1.782, 2.137, 11.42], [1.85, 8.874, 11.863], [7.532, 3.424, 6.943], [5.246, 5.121, 12.413], [3.947, 5.738, 9.182], [5.308, 9.598, 6.07], [4.627, 8.132, 5.719], [0.841, 7.464, 6.822], [4.285, 0.281, 5.653], [9.102, 4.36, 16.247], [8.244, 1.338, 12.538], [9.897, 9.91, 11.858], [9.591, 0.966, 11.702], [4.343, 5.45, 5.966], [10.455, 6.464, 9.509], [5.985, 6.162, 11.38], [8.737, 3.756, 10.801], [1.647, 5.926, 12.712], [2.281, 3.618, 11.793], [2.964, 5.825, 10.43], [0.372, 1.84, 12.171], [1.712, 0.873, 5.588], [0.252, 6.208, 13.499], [7.459, 3.96, 13.126], [3.403, 2.732, 23.502], [6.27, 7.902, 20.148], [10.296, 7.708, 18.132], [8.603, 7.978, 25.456], [1.002, 8.057, 20.205], [9.9, 2.727, 25.085], [1.989, 7.979, 23.984], [4.652, 2.727, 25.086], [6.124, 9.727, 23.694], [6.252, 1.046, 19.964], [4.836, 1.086, 21.538], [8.652, 6.226, 23.499], [9.03, 9.734, 21.412], [8.603, 0.98, 25.456], [9.9, 6.226, 25.084], [9.901, 9.726, 25.085], [7.237, 0.977, 23.981], [0.851, 4.364, 20.133], [4.625, 6.327, 16.348], [3.665, 2.738, 21.447], [7.372, 2.803, 19.953], [8.652, 9.726, 23.499], [3.354, 7.98, 25.46], [6.448, 4.633, 19.942], [7.532, 0.806, 21.606], [3.354, 4.484, 25.461], [1.988, 4.48, 23.985], [3.641, 6.199, 21.357], [5.002, 6.262, 19.573], [0.544, 4.477, 25.507], [3.354, 0.98, 25.459], [8.604, 4.479, 25.457], [0.875, 6.229, 23.696], [4.793, 7.88, 21.589], [8.654, 2.728, 23.498], [5.797, 7.976, 25.505], [2.298, 0.998, 21.836], [6.125, 2.727, 23.696], [3.808, 8.19, 17.739], [4.651, 9.726, 25.086], [1.101, 0.972, 20.147], [8.116, 9.036, 19.628], [5.796, 0.977, 25.507], [2.458, 6.44, 19.704], [0.874, 2.728, 23.697], [0.875, 9.729, 23.696], [7.238, 4.477, 23.981], [4.728, 2.292, 19.296], [1.987, 0.979, 23.985], [8.969, 6.228, 21.47], [-0.036, 9.817, 19.869], [7.237, 7.978, 23.982], [3.791, 9.728, 21.39], [3.248, 4.316, 17.95], [4.822, 4.388, 21.242], [3.403, 9.728, 23.501], [4.651, 6.226, 25.085], [6.124, 6.227, 23.694], [3.403, 6.23, 23.501], [7.665, 6.264, 19.899], [10.087, 0.974, 21.71], [0.546, 7.978, 25.509], [7.494, 4.561, 21.814], [4.855, 10.147, 16.576], [8.89, 2.654, 21.359], [2.269, 4.594, 21.826], [9.983, 4.361, 21.648], [0.546, 0.977, 25.509], [0.315, 6.008, 15.09], [5.796, 4.476, 25.507], [10.095, 8.057, 21.719], [2.446, 9.701, 19.969], [3.655, 8.375, 14.762], [2.8, 0.9, 11.743], [2.274, 7.908, 21.842], [5.39, 9.703, 19.964], [4.092, 2.125, 16.524], [8.455, 8.229, 17.941], [6.252, 10.296, 11.956], [3.446, 6.323, 17.92], [8.513, 9.5, 16.736], [2.003, 1.353, 18.113], [7.362, 4.751, 16.217], [6.9, 0.707, 18.037], [6.648, 7.97, 17.98], [6.626, -0.114, 16.426], [0.396, 4.609, 18.147], [2.313, 2.856, 20.011], [3.376, 2.486, 17.99], [6.396, 8.659, 15.439], [8.538, 6.538, 17.099], [7.005, 5.998, 15.12], [7.498, 7.996, 21.849], [10.438, 5.914, 16.954], [4.726, 8.167, 16.023], [0.02, 6.239, 20.195], [1.829, 6.504, 17.083], [10.288, 2.604, 19.857], [6.938, 0.963, 15.192], [6.389, 3.447, 15.374], [5.573, 3.736, 13.645], [4.045, 3.878, 14.34], [5.564, 2.119, 12.779]]}, "run_times": ["melt and quench of 2 cells with the learned potential PET-MAD, 64 runs (175 atoms): 2,414 to 6,155 s each on 4 vCPUs (AMD EPYC, Intel Xeon).", "r²SCAN relaxation, 128 runs (175 atoms): 132 to 1,248 s each on 16 vCPUs (AMD EPYC, Intel Xeon).", "HSE06 single point, 4 runs (175 atoms): 655 to 1,782 s each on 16 vCPUs (AMD EPYC, Intel Xeon)."]}